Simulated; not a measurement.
{"formula": "Sr4AlTaO8", "space_group": "Cmmm", "property": "surface energy and band edges", "of": {"face": "(0 1 0)", "termination": "Sr2O2, with AlTaO4 at 1.93 Å beneath it as cut"}, "method": {"name": "r²SCAN on a slab, with HSE06 for the band edges that are marked so", "program": "dft", "known_error": "In our tests on ten faces, ionisation energies were on average 0.4 eV off in HSE06 and 0.8 in r²SCAN, and up to 1.1 and 1.7 too low (MgO), and seven faces' affinities 0.3 and 0.4 eV off on average, and up to 0.9 and 1.2; the surface energy is untested."}, "notes": ["The cut breaks 13.4 Sr–O (2.46 to 2.48 Å) bonds per nm², for the two new faces together.", "The slab is bare and stoichiometric. A learned potential (PET-OMat) chose its cut and starting positions, from which r²SCAN relaxed it, with its middle held. A reconstruction may have been missed.", "The values leave out spin–orbit coupling.", "The remaining notes are on the crystal's structure and ground state.", "In a wide-gap oxide of Ti, V, Nb, Ta, Mo or W, the gap in r²SCAN is typically 0 to 15% below the measured edge of absorption, by our tests."], "values": {"surface_energy_J_per_m2": 0.79, "ionisation_energy_eV": 3.86, "electron_affinity_eV": -0.07, "ionisation_energy_hse06_eV": 4.51, "electron_affinity_hse06_eV": -0.45, "tensile_surface_stress_averaged_over_directions_N_per_m": 1.7, "outer_atoms_move_out_from_slab_middle_A": {"Sr": -0.02, "O": -0.02}}, "structure": {"cell": {"a": 5.476, "b": 12.657, "c": 5.464}, "sites": [["Sr", "4i", 0, 0.3502, 0], ["Sr", "4j", 0, 0.1448, 0.5], ["Al", "2a", 0, 0, 0], ["Ta", "2c", 0.5, 0, 0.5], ["O", "4i", 0, 0.1555, 0], ["O", "4j", 0, 0.3405, 0.5], ["O", "8o", 0.2461, 0, 0.2469]], "relaxed_in": "r²SCAN", "starting_structure": "a guess, made by putting other elements into another crystal's structure, and relaxing or resizing it with learned potentials", "slab": {"atoms": 42, "thickness_A": 19.0, "surface_cell": {"a": 5.46, "b": 5.48, "gamma": 90.0}}}, "ground_state": {"method": "r²SCAN", "program": "dft", "energy_above_hull_meV_per_atom": 0, "magnetic_order": "none"}, "notes_on_the_results": {"notes": ["The slab's lowest empty level lies 0.7 eV below the crystal's conduction band. It isn't counted as a state of the face, since it is bound by under 0.7 eV, if at all, and so probably spreads into the vacuum."]}, "run_times": {"this_property": ["The learned potential PET-OMat, first guess at the structure, which DFT may not use (14 atoms): 10 s on 4 vCPUs (AMD EPYC).", "The learned potential PET-OMat, screening and relaxations of candidate slabs, 3 runs (at most 128 atoms): from 93 s (1 face) to 10 min (14 faces) on 16 vCPUs (AMD EPYC), summing to 14 min.", "r²SCAN relaxation in a fixed cell, 6 runs (cell with vacuum): from 10 s (28 atoms, 9 k-points, 4 steps) to 87 s (126 atoms, 6 k-points, 7 steps) on 16 vCPUs (AMD EPYC), summing to 3.7 min.", "r²SCAN single point, 7 runs: from 10 s (14 atoms, 4×4×4 k-mesh) to 47 s (42 atoms, 16 k-points, cell with vacuum) on 4 vCPUs (AMD EPYC), summing to 2.9 min.", "r²SCAN single point, 5 runs (cell with vacuum): from 15 s (42 atoms, 9 k-points) to 89 s (126 atoms, 6 k-points) on 16 vCPUs (AMD EPYC), summing to 3.0 min.", "r²SCAN single point with band energies, 3 runs (cell with vacuum): from 36 s (42 atoms, 16 k-points, bands at 28 k-points) to 3.2 min (126 atoms, 6 k-points, bands at 14 k-points) on 16 vCPUs (AMD EPYC), summing to 4.9 min.", "r²SCAN single point with band energies (14 atoms, 36 k-points, bands at 1 k-point): 9 s on 4 vCPUs (AMD EPYC).", "HSE06 single point with band energies (14 atoms, 36 k-points, bands at 5 k-points): 13 s on 16 vCPUs (AMD EPYC).", "HSE06 single point, 3 runs (cell with vacuum): from 19 s (28 atoms, 9 k-points) to 83 s (84 atoms, 2 k-points) on 16 vCPUs (AMD EPYC), summing to 2.3 min.", "Together these used 7.7 vCPU-hours.", "These runs were for 3 cuts of its faces together."]}}